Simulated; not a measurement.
{"formula": "CuGaF6", "space_group": "C2/m", "property": "orbital make-up of the electronic states", "method": {"name": "r²SCAN+rVV10, with Löwdin's projections of the states", "program": "our DFT code", "known_error": "In our tests on 61 crystals, our DFT code and VASP agreed within 0.05 eV on a centre and 1 point on a share nine times in ten, but another choice of orbitals often changes a share by 10 to 60% of itself, and typically moves a centre by 0.1 eV, or by 0.3 for an early metal's d and 0.7 for a metal's p."}, "notes": ["Our DFT code projects the states on free atoms' orbitals, made orthogonal by Löwdin's method, and our own script averages over energy, so counts and shares are approximate.", "A shell's centre is the mean energy of the middle 80% of its filled states, over all its element's atoms, and its marks are the means around their 10% and 90% points. Its count includes its share of the bonds, so a formally empty shell has one too.", "What a shell has below the lowest energy that is counted, as in the 2s bands of N, O and F, is left out, so its count can be short.", "Energies are from the valence-band top, and states are counted down to −12 eV, or −17 for Ga 4s. A shell may have gaps between its marks, so its centre is a mean and needn't be a level. Weight in a distant band can pull a mark far out, and the centre too.", "The shares of the highest filled and the lowest empty state are means over any states that are degenerate with them. Those within 0.3 eV can differ, since a flatter band nearby can outweigh that state.", "The rest of the states lies in shells that aren't named, such as most elements' outer s, or in no orbital, as between the atoms. Most metals' empty p shells aren't projected on, so their neighbours' counts and shares take in part of that weight.", "The remaining notes are on the crystal's structure and ground state.", "Without a U, the gap in r²SCAN+rVV10 of a compound with moments on an open d shell can be several times too narrow.", "r²SCAN+rVV10 can choose the wrong magnetic order, or give one to a crystal that really has none."], "structure": {"cell": {"a": 4.741, "b": 8.267, "c": 4.741, "beta": 104.4}, "sites": [["Cu", "2a", 0, 0, 0], ["Ga", "2d", 0, 0.5, 0.5], ["F", "4i", 0.2506, 0, 0.7522], ["F", "8j", 0.251, 0.3515, 0.7488]], "relaxed_in": "r²SCAN+rVV10", "starting_structure": "a calculated one from the Alexandria database"}, "values": {"filled_shells": {"Cu 3d": {"electrons_per_atom": 8.7, "centre_eV": -3.06, "lower_mark_eV": -5.3, "upper_mark_eV": -0.6}, "Ga 4s": {"electrons_per_atom": 0.4, "centre_eV": -5.33, "lower_mark_eV": -6.1, "upper_mark_eV": -2.7}, "Ga 4p": {"electrons_per_atom": 0.5, "centre_eV": -3.21, "lower_mark_eV": -4.9, "upper_mark_eV": -1.3}, "F 2p": {"electrons_per_atom": 5.6, "centre_eV": -1.84, "lower_mark_eV": -4.5, "upper_mark_eV": -0.3}}, "shares_within_0.3_eV_of_the_valence_band_top_percent": {"F 2p": 80, "Cu 3d": 18, "the rest": 1}, "shares_within_0.3_eV_of_the_conduction_band_bottom_percent": {"Cu 3d": 57, "F 2p": 39, "the rest": 3}, "shares_of_the_highest_filled_state_percent": {"F 2p": 77, "Cu 3d": 22, "the rest": 1}, "shares_of_the_lowest_empty_state_percent": {"Cu 3d": 61, "F 2p": 34, "Ga 4s": 1, "the rest": 4}}, "ground_state": {"method": "r²SCAN+rVV10", "program": "our DFT code", "energy_above_hull_meV_per_atom": 76, "magnetic_order": "antiferromagnetic"}, "run_times": {"this_property": ["Our DFT code, r²SCAN+rVV10 single point with density of states (16 atoms, 108 k-points, 1,176-point k-mesh for the density of states, spin-polarised): 35 s on 16 vCPUs (AMD EPYC)."]}}